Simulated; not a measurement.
{"formula": "LiCaSbCl6", "space_group": "P-31c", "property": "relaxed structure and formation energy", "method": {"name": "r²SCAN+rVV10", "program": "dft"}, "notes": ["A learned potential took the relaxation's first steps, and DFT finished it. No distortion of lower symmetry was looked for, except any that an order of spins or orbitals brings, so the crystal may be unstable against one.", "The values with spin–orbit coupling rest on a further run, with no atom moved. All the others leave it out.", "The hull is built from a list of measured and predicted phases of these elements, in the same method. Most of those were relaxed by a learned potential and then loosely by DFT, which in a few left the potential's cell as it was.", "Through its 6 Cl, Li shares edges with 3 Ca, and corners with 6 Sb. Through its 6 Cl, Ca shares edges with 3 Li, and corners with 6 Sb. Through its 6 Cl, Sb shares corners with 6 Li and 6 Ca.", "The formation energy is relative to bcc Li, fcc Ca, rhombohedral Sb and Cl₂ molecules.", "Our list of phases has no other structure of this formula, so none was compared.", "The gap of a halide in r²SCAN+rVV10 is typically 25 to 35% too narrow, by our tests.", "With spin–orbit coupling a gap in r²SCAN+rVV10 is usually too narrow, so it needn't be nearer the real one than the gap without."], "structure": {"cell": {"a": 6.591, "c": 11.807}, "sites": [["Li", "2c", "1/3", "2/3", 0.25], ["Ca", "2d", "2/3", "1/3", 0.25], ["Sb", "2b", 0, 0, 0], ["Cl", "12i", 0.0193, 0.3463, 0.1249]], "relaxed_in": "r²SCAN+rVV10", "before_relaxation": {"source": "a calculated one from the Alexandria database", "space_group": "P-31c", "cell": {"a": 6.698, "c": 11.989}, "sites": [["Li", "2c", "1/3", "2/3", 0.25], ["Ca", "2d", "2/3", "1/3", 0.25], ["Sb", "2b", 0, 0, 0], ["Cl", "12i", 0.0162, 0.3413, 0.1254]]}}, "values": {"formation_energy_eV_per_atom": -1.842, "energy_above_hull_meV_per_atom": 55, "cohesive_energy_eV_per_atom": 3.45, "band_gap_eV": 3.44, "gap_is_direct": false, "least_direct_gap_eV": 3.49, "density_g_per_cm3": 2.85, "volume_Å3_per_atom": 24.68, "magnetic_order": "none", "formation_energy_with_spin_orbit_eV_per_atom": -1.837, "band_gap_with_spin_orbit_eV": 3.11, "least_direct_gap_with_spin_orbit_eV": 3.11, "dimensions_of_bonding": 3, "is_polar": false, "nearest_neighbours_Å": {"Li–Cl": 2.56, "Sb–Cl": 2.67, "Ca–Cl": 2.72}, "neighbours": {"Li": "6 Cl at 2.56 Å [LiCl₆ octahedron]", "Ca": "6 Cl at 2.72 Å [CaCl₆ octahedron, angles 84 to 93°]", "Sb": "6 Cl at 2.67 Å [SbCl₆ octahedron]", "Cl": "1 Li at 2.56 Å, 1 Sb at 2.67 Å and 1 Ca at 2.72 Å"}, "shortest_distances_of_other_pairs_Å": {"Li–Ca": 3.81}, "lowest_mixture_of_other_formulas": [{"formula": "SbCl3", "space_group": "Pnma", "share_of_atoms": 0.444, "formation_energy_eV_per_atom": -1.099, "structure_is_from": "the Materials Project"}, {"formula": "CaCl2", "space_group": "Pbca", "share_of_atoms": 0.333, "formation_energy_eV_per_atom": -2.808, "structure_is_by_analogy": true}, {"formula": "LiCl", "space_group": "Fm-3m", "share_of_atoms": 0.222, "formation_energy_eV_per_atom": -2.126, "structure_is_from": "the Materials Project"}], "energy_above_that_mixture_meV_per_atom": 55}, "notes_on_the_results": {"notes": ["The CaCl₂ in the mixture lies 10 meV per atom below a measured form, which is in space group Pnnm (COD 1011280).", "No moments survive from a start with parallel spins.", "The band gap is indirect, from Γ to M. The least direct gap lies at Γ."], "on_the_method": {"known_error": "On compounds with a large volume per atom in our tests, it missed measured formation enthalpies by 0.06 eV per atom and volumes by 1.7% on average. Its competing phases and elements may have used any of our builds. Put on one zero, their energies agreed within 0.13 meV per atom in nine of ten, but about one magnetic run in fifty ended in another state."}}, "run_times": {"relaxation_and_ground_state": ["The learned potential PET-MAD, first guess at the structure, which DFT may not use (18 atoms): 11 s on 4 vCPUs (Intel Xeon).", "r²SCAN+rVV10 single point, 2 runs (18 atoms): 10 s (18 k-points) and 22 s (32 k-points, spin-polarised) on 4 vCPUs (Intel Xeon).", "r²SCAN+rVV10 single point (18 atoms, 144 k-points): 9 s on 16 vCPUs (Intel Xeon).", "r²SCAN+rVV10 relaxation (18 atoms, 32 k-points, 5 steps): 4 s on 16 vCPUs (AMD EPYC).", "r²SCAN+rVV10 single point with band energies, 4 runs (18 atoms, 32 k-points): from 8 s (bands at 15 k-points) to 11 s (bands at 30 k-points) on 16 vCPUs (Intel Xeon), summing to 38 s.", "r²SCAN+rVV10+SOC single point with band energies, 2 runs (18 atoms, 18 k-points): 13 s (with a search for the band edges over many further k-points) and 17 s (bands at 9 k-points) on 16 vCPUs (Intel Xeon).", "Together these used 24 vCPU-minutes."]}}